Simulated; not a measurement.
{"molecule": "Zr(MeCp)(OMe)", "what": "How methoxo(methylcyclopentadienyl)zirconium ionises, takes up an electron and breaks into ions, in the gas", "formula": "C7H10OZr", "ligands": {"MeCp": "methylcyclopentadienyl", "OMe": "methoxo"}, "about": "Each species is calculated as one molecule in vacuum, in its lowest form found. Molecules are chosen to fill series, and some have never been made.", "series": ["The ions of Zr(OMe)X, in the gas", "The ions of Zr(MeCp)X, in the gas", "The ions of Zr(MeCp)ₙ(OMe), in the gas", "The ions of Zr(MeCp)₂₋ₙ(OMe)ₙ, in the gas", "Ions by the loss of X from Zr(OMe)X, in the gas", "Ions by the loss of MeCp from Zr(MeCp)X, in the gas", "Ions by the loss of OMe from Zr(OMe)X, in the gas", "Ions by the loss of X from Zr(MeCp)X, in the gas", "Ions by the loss of OMe from Zr(MeCp)ₙ(OMe), in the gas"], "method": {"program": "PySCF 2.15.1, with density fitting. Our own code converges most of its orbitals, by direct minimisation, moves the atoms, and does some of its sums in a faster order.", "structures": "Relaxed in ωB97X-D3(BJ) and def2-TZVP (def2-SVP on C and H past 12 atoms), with core potentials beyond Kr, and with diffuse s and p functions for an anion. Differences of its forces gave the harmonic vibrations. Hirshfeld's charges and spins rest on spherical, spin-restricted Hartree–Fock atoms in their ground configurations, with fractional fillings.", "search": "A neutral's shapes, conformers and spins were searched with the learned potential OrbMol-v2, and then with DFT. Each ion was relaxed in its likely spins, first in def2-SVP, from the neutral's structure, from forms that the potential proposed and, with up to 8 atoms, from stretched and bent ones. It's the lowest form that any start reached, even if its bonds changed. Other isomers weren't searched for, and may lie lower.", "energies": "Differences of single points on those structures, with all electrons and scalar relativity (X2C), in x2c-TZVPPall with diffuse s, p and d functions (on H, x2c-TZVPall with a diffuse s). Each electronic state is the lowest found in ωB97X-D3(BJ), and the other methods start from it. Open shells are unrestricted, and so is a singlet where that was found to lower it. The main method is ωB97M-V, whose VV10 term is added after convergence, and B2GP-PLYP is a double hybrid. Each species has the spin that is lowest in ωB97M-V, unless all three other functionals put another lower. PBE0, and r²SCAN more so, tend to spread a hole or an extra electron too widely, which makes such ions too stable. An anion counts only if it holds its electron, in ωB97M-V and at its own structure, since the energy of one that doesn't depends on the basis.", "CCSD(T)": "On BHandHLYP's determinant of the same state, in x2c-QZVPPall with diffuse s to f functions (on H, x2c-TZVPPall with diffuse s and p). The empty orbitals are cut to the natural ones with fillings over about 10⁻⁴, and MP2 adds the rest. The valence is correlated, with the outer core of groups 1 to 12 and the filled d shell of groups 13 and 14. It isn't extrapolated to a complete basis.", "shared_terms": "Every method's value includes the same spin–orbit shift, from two-component X2C with Boettger's screening, in a split-valence basis, with 30% exact and 70% non-collinear Slater exchange, whose spin part is scaled where a transition metal's spin would otherwise change. In tests that scaling itself lowered a state by up to 0.14 eV (2% of an ionisation energy), and which states had it isn't recorded. The shift can also miss much of a degenerate level's lowering, which matters most in small radicals of heavy metals. Adiabatic values and thresholds are for 0 K, with the same unscaled zero-point energies. Vertical ones have none. An affinity is positive where the anion lies below the neutral.", "neutrals_whose_search_was_refined_in_PBE0-D3(BJ)_in_dft": ["MeCp", "OCH3"]}, "checks_against_measurements": ["On 24 measured vertical ionisation energies of transition metals' compounds (d⁰ and d¹⁰ halides and oxides, metallocenes and two carbonyls), ωB97M-V is off by a mean of 0.22 eV (2.3%), which passes the limit of 5% that was set beforehand, as do its trends. It had no case like this one, so this counts as unchecked.", "On 23 measured adiabatic ionisation energies of transition metals' compounds (small oxides, carbonyls, Cp compounds and three monofluorides), ωB97M-V is off by a mean of 0.22 eV (2.9%), which passes the limit of 5% that was set beforehand, as do its trends. It had no case like this one, so this counts as unchecked.", "On 36 measured adiabatic electron affinities of transition metals' compounds (mostly oxides and carbonyls, with only two halides), ωB97M-V is off by a mean of 0.20 eV (9.8%), which passes the limit of 12% that was set beforehand, as do its trends. It had no case like this one, so this counts as unchecked.", "On 14 measured vertical detachment energies (two thirds of them of metal halides' closed-shell anions), ωB97M-V is off by a mean of 0.13 eV (2.7%), but that is too few to judge. It gave no value for 1 more. Its mean signed error is -2.0%, and its largest is 0.22 eV. Its differences between related molecules are 17% off, and 5 of the 5 that are clearly not zero have the right sign. The other methods' mean errors are PBE0-D3(BJ) 11.1% on 14, r²SCAN-D4 15.0% on 14, B2GP-PLYP-D3(BJ) 5.4% on 14, CCSD(T) 1.2% on 14.", "On 16 measured thresholds of dissociative ionisation (of halomethanes, three hydrides and three carbonyls), ωB97M-V is off by a mean of 0.25 eV (2.1%), which passes the limit of 3% that was set beforehand, as do its trends. It had no case like this one, so this counts as unchecked.", "Vertical affinities and the other thresholds have no check of their own."], "check_of_the_search": "120 of these molecules, of up to 25 atoms, were drawn at random and calculated again from other starts, with twice the search. Of 63 main-group ones, 59 kept their ionisation energies and adiabatic affinity within 0.05 eV (about 0.5% of an ionisation energy), and in 1 a value changed by over 0.2 eV or only one search found the ion. Of 57 with a transition metal, 54 kept their ionisation energies and adiabatic affinity within 0.05 eV (about 0.5% of an ionisation energy), and in none a value changed by over 0.2 eV or only one search found the ion.", "check_in_a_second_code": "Psi4 1.11 repeated ωB97M-V's single points for 56 small molecules drawn at random, from its own first guess and with no search for the electronic state. Of 99 adiabatic ionisation energies and affinities, 88 agree within 0.02 eV (about 0.2% of an ionisation energy, or 1% of an affinity), and 9 differ by over 0.1 eV. In 8 of those Psi4's total energies are the higher, as they would be if it stopped in a higher state. The median difference is 0.3 meV. ", "doubts": ["Some of these results are doubtful; see the notes after them."], "ionisation": {"vertical_ionisation_energy": {"eV": {"ωB97M-V": 5.51, "PBE0-D3(BJ)": 5.65, "r²SCAN-D4": 5.77, "B2GP-PLYP-D3(BJ)": 5.63, "CCSD(T)": 5.73}, "agreement": "They agree on its sign, and span 0.26 eV (5% of ωB97M-V's).", "of_which_eV": {"spin–orbit": 0.0}}, "adiabatic_ionisation_energy": {"eV": {"ωB97M-V": 5.47, "PBE0-D3(BJ)": 5.59, "r²SCAN-D4": 5.71, "B2GP-PLYP-D3(BJ)": 5.59, "CCSD(T)": 5.68}, "agreement": "They agree on its sign, and span 0.24 eV (4% of ωB97M-V's).", "of_which_eV": {"zero-point": 0.02, "spin–orbit": 0.0}}, "the_ion's_relaxation_from_the_neutral's_structure_in_ωB97M-V_eV": -0.06, "the_orbital_that_is_emptied_in_ωB97M-V": {"percent_on": {"Zr 5s": 51, "Zr 4d": 44}, "rms_radius_Å": 1.9, "without_that_electron_it_is_a": "doublet"}}, "attachment": {"vertical_electron_affinity": {"eV": {"ωB97M-V": 0.08, "PBE0-D3(BJ)": 0.28, "r²SCAN-D4": 0.31, "B2GP-PLYP-D3(BJ)": 0.11, "CCSD(T)": 0.19}, "agreement": "They agree on its sign, and span 0.23 eV (288% of ωB97M-V's).", "of_which_eV": {"spin–orbit": 0.0}}, "adiabatic_electron_affinity": {"eV": {"ωB97M-V": 0.42, "PBE0-D3(BJ)": 0.29, "r²SCAN-D4": 0.35, "B2GP-PLYP-D3(BJ)": 0.22, "CCSD(T)": 0.48}, "agreement": "They agree on its sign, and span 0.26 eV (62% of ωB97M-V's).", "of_which_eV": {"zero-point": 0.04, "spin–orbit": 0.0}}, "anion's_vertical_detachment_energy": {"eV": {"ωB97M-V": 0.41, "PBE0-D3(BJ)": 0.28, "r²SCAN-D4": 0.34, "B2GP-PLYP-D3(BJ)": 0.21, "CCSD(T)": 0.48}, "agreement": "They agree on its sign, and span 0.27 eV (66% of ωB97M-V's).", "of_which_eV": {"spin–orbit": 0.0}}, "the_ion's_relaxation_from_the_neutral's_structure_in_ωB97M-V_eV": -0.3, "the_extra_electron's_orbital_in_the_relaxed_anion_in_ωB97M-V": {"percent_on": {"Zr 5s": 56, "Zr 4d": 32, "beyond the free atoms' filled and partly filled shells": 9}, "rms_radius_Å": 2.7, "without_that_electron_it_is_a": "triplet"}}, "breaking": {"a_threshold_is": "The least energy that an electron has to bring, for two parts at rest in their lowest forms. An ion can appear later than that, since no barrier or rate of breaking is calculated, and attachment happens only at the molecule's resonances, which aren't calculated either. A negative threshold means that the step gives out energy. To break a bond into neutrals or an ion pair, an electron usually has to excite the molecule first, which can take several eV more than the energy given. Only the breaks that are listed were calculated, and another, such as one within a ligand or the loss of H2 or HX, may need less.", "breaks": [{"parts": [{"species": "Zr(OMe)", "name": "methoxozirconium", "spins": {"Zr(OMe)": "doublet", "Zr(OMe)⁺": "triplet", "Zr(OMe)⁻": "triplet"}, "in_ωB97M-V_eV": {"adiabatic ionisation energy": 6.01, "adiabatic electron affinity": 0.33}}, {"species": "MeCp", "name": "methylcyclopentadienyl radical", "spins": {"MeCp": "doublet", "MeCp⁺": "triplet", "MeCp⁻": "singlet"}, "in_ωB97M-V_eV": {"adiabatic ionisation energy": 8.0, "adiabatic electron affinity": 1.6}}], "thresholds": [{"bond dissociation energy at 0 K": "Zr(MeCp)(OMe) → Zr(OMe) + MeCp", "eV": {"ωB97M-V": 4.34, "PBE0-D3(BJ)": 4.59, "r²SCAN-D4": 4.47, "B2GP-PLYP-D3(BJ)": 4.6, "CCSD(T)": 4.42}, "agreement": "They agree on its sign, and span 0.26 eV (6% of ωB97M-V's).", "of_which_eV": {"zero-point": -0.1, "spin–orbit": -0.03}}, {"dissociative ionisation": "e⁻ + Zr(MeCp)(OMe) → Zr(OMe)⁺ + MeCp + 2 e⁻", "eV": {"ωB97M-V": 10.35, "PBE0-D3(BJ)": 10.36, "r²SCAN-D4": 10.23, "B2GP-PLYP-D3(BJ)": 10.5, "CCSD(T)": 10.55}, "agreement": "They agree on its sign, and span 0.32 eV (3% of ωB97M-V's).", "of_which_eV": {"zero-point": -0.09, "spin–orbit": 0.0}, "dissociation_energy_of_Zr(MeCp)(OMe)⁺_into_these_in_ωB97M-V_eV": 4.88}, {"dissociative ionisation": "e⁻ + Zr(MeCp)(OMe) → Zr(OMe) + MeCp⁺ + 2 e⁻", "eV": {"ωB97M-V": 12.34, "PBE0-D3(BJ)": 12.49, "r²SCAN-D4": 12.32, "B2GP-PLYP-D3(BJ)": 12.48, "CCSD(T)": 12.5}, "agreement": "They agree on its sign, and span 0.18 eV (1% of ωB97M-V's).", "of_which_eV": {"zero-point": -0.07, "spin–orbit": -0.03}, "dissociation_energy_of_Zr(MeCp)(OMe)⁺_into_these_in_ωB97M-V_eV": 6.87}, {"dissociative attachment": "e⁻ + Zr(MeCp)(OMe) → Zr(OMe)⁻ + MeCp", "eV": {"ωB97M-V": 4.0, "PBE0-D3(BJ)": 4.05, "r²SCAN-D4": 3.96, "B2GP-PLYP-D3(BJ)": 4.37, "CCSD(T)": 4.09}, "agreement": "They agree on its sign, and span 0.41 eV (10% of ωB97M-V's).", "of_which_eV": {"zero-point": -0.14, "spin–orbit": 0.0}, "dissociation_energy_of_Zr(MeCp)(OMe)⁻_into_these_in_ωB97M-V_eV": 4.42}, {"dissociative attachment": "e⁻ + Zr(MeCp)(OMe) → Zr(OMe) + MeCp⁻", "eV": {"ωB97M-V": 2.74, "PBE0-D3(BJ)": 3.04, "r²SCAN-D4": 2.97, "B2GP-PLYP-D3(BJ)": 2.94, "CCSD(T)": 2.76}, "agreement": "They agree on its sign, and span 0.30 eV (11% of ωB97M-V's).", "of_which_eV": {"zero-point": -0.12, "spin–orbit": -0.03}, "dissociation_energy_of_Zr(MeCp)(OMe)⁻_into_these_in_ωB97M-V_eV": 3.15}, {"ion pair": "e⁻ + Zr(MeCp)(OMe) → Zr(OMe)⁺ + MeCp⁻ + e⁻", "eV": {"ωB97M-V": 8.75, "PBE0-D3(BJ)": 8.81, "r²SCAN-D4": 8.72, "B2GP-PLYP-D3(BJ)": 8.84, "CCSD(T)": 8.89}, "agreement": "They agree on its sign, and span 0.17 eV (2% of ωB97M-V's).", "of_which_eV": {"zero-point": -0.11, "spin–orbit": 0.0}}]}, {"parts": [{"species": "Zr(MeCp)", "name": "(methylcyclopentadienyl)zirconium", "spins": {"Zr(MeCp)": "quartet", "Zr(MeCp)⁺": "triplet", "Zr(MeCp)⁻": "triplet"}, "in_ωB97M-V_eV": {"adiabatic ionisation energy": 5.24, "adiabatic electron affinity": 0.65}}, {"species": "OCH3", "name": "methoxy radical", "spins": {"OCH3": "doublet", "OCH3⁺": "singlet", "OCH3⁻": "singlet"}, "in_ωB97M-V_eV": {"adiabatic ionisation energy, to OCH3⁺ (rearranged)": 7.17, "adiabatic electron affinity": 1.46}, "notes": ["OCH3⁺ has 1 stretched or broken C–H bond (1.89 Å) and 1 new O–H contact at a bonding distance (0.98 Å).", "In the search's def2-SVP, the lowest form with the neutral's bonds is a triplet 3.5 eV higher, which may not be a minimum."]}], "thresholds": [{"bond dissociation energy at 0 K": "Zr(MeCp)(OMe) → Zr(MeCp) + OCH3", "eV": {"ωB97M-V": 5.18, "PBE0-D3(BJ)": 4.94, "r²SCAN-D4": 4.97, "B2GP-PLYP-D3(BJ)": 5.52, "CCSD(T)": 5.39}, "agreement": "They agree on its sign, and span 0.58 eV (11% of ωB97M-V's).", "of_which_eV": {"zero-point": -0.13, "spin–orbit": 0.0}}, {"dissociative ionisation": "e⁻ + Zr(MeCp)(OMe) → Zr(MeCp)⁺ + OCH3 + 2 e⁻", "eV": {"ωB97M-V": 10.42, "PBE0-D3(BJ)": 10.3, "r²SCAN-D4": 10.34, "B2GP-PLYP-D3(BJ)": 10.63, "CCSD(T)": 10.72}, "agreement": "They agree on its sign, and span 0.42 eV (4% of ωB97M-V's).", "of_which_eV": {"zero-point": -0.11, "spin–orbit": 0.0}, "dissociation_energy_of_Zr(MeCp)(OMe)⁺_into_these_in_ωB97M-V_eV": 4.95}, {"dissociative ionisation": "e⁻ + Zr(MeCp)(OMe) → Zr(MeCp) + OCH3⁺ (rearranged) + 2 e⁻", "eV": {"ωB97M-V": 12.36, "PBE0-D3(BJ)": 12.31, "r²SCAN-D4": 12.41, "B2GP-PLYP-D3(BJ)": 12.7, "CCSD(T)": 12.53}, "agreement": "They agree on its sign, and span 0.39 eV (3% of ωB97M-V's).", "of_which_eV": {"zero-point": -0.02, "spin–orbit": 0.0}, "dissociation_energy_of_Zr(MeCp)(OMe)⁺_into_these_in_ωB97M-V_eV": 6.89}, {"dissociative attachment": "e⁻ + Zr(MeCp)(OMe) → Zr(MeCp)⁻ + OCH3", "eV": {"ωB97M-V": 4.53, "PBE0-D3(BJ)": 4.33, "r²SCAN-D4": 4.33, "B2GP-PLYP-D3(BJ)": 4.73, "CCSD(T)": 4.5}, "agreement": "They agree on its sign, and span 0.40 eV (9% of ωB97M-V's).", "of_which_eV": {"zero-point": -0.16, "spin–orbit": 0.0}, "dissociation_energy_of_Zr(MeCp)(OMe)⁻_into_these_in_ωB97M-V_eV": 4.95}, {"dissociative attachment": "e⁻ + Zr(MeCp)(OMe) → Zr(MeCp) + OCH3⁻", "eV": {"ωB97M-V": 3.72, "PBE0-D3(BJ)": 3.57, "r²SCAN-D4": 3.59, "B2GP-PLYP-D3(BJ)": 4.03, "CCSD(T)": 3.85}, "agreement": "They agree on its sign, and span 0.46 eV (12% of ωB97M-V's).", "of_which_eV": {"zero-point": -0.16, "spin–orbit": 0.0}, "dissociation_energy_of_Zr(MeCp)(OMe)⁻_into_these_in_ωB97M-V_eV": 4.14}, {"ion pair": "e⁻ + Zr(MeCp)(OMe) → Zr(MeCp)⁺ + OCH3⁻ + e⁻", "eV": {"ωB97M-V": 8.96, "PBE0-D3(BJ)": 8.93, "r²SCAN-D4": 8.95, "B2GP-PLYP-D3(BJ)": 9.13, "CCSD(T)": 9.18}, "agreement": "They agree on its sign, and span 0.25 eV (3% of ωB97M-V's).", "of_which_eV": {"zero-point": -0.14, "spin–orbit": 0.0}}]}], "notes": ["In ωB97M-V the lowest dissociative ionisation here is e⁻ + Zr(MeCp)(OMe) → Zr(OMe)⁺ + MeCp + 2 e⁻, at 10.35 eV. Another is lower in PBE0-D3(BJ).", "In ωB97M-V the lowest dissociative attachment here is e⁻ + Zr(MeCp)(OMe) → Zr(OMe) + MeCp⁻, at 2.74 eV. It's the lowest in the other methods too."]}, "structures": [{"species": "Zr(MeCp)(OMe)", "spin": "triplet", "⟨S²⟩_in_ωB97M-V": 2.0, "spins_relaxed": ["singlet", "triplet"], "electronic_energies_of_other_low_spins_over_this_one_eV": {"singlet": {"ωB97M-V": 0.08, "PBE0-D3(BJ)": 0.15, "r²SCAN-D4": 0.15, "B2GP-PLYP-D3(BJ)": 0.14, "note": "This is a mixture of spins (⟨S²⟩ is 0.98 in ωB97M-V), so the pure singlet's gap may differ much. It's probably about twice as large."}}, "starts_relaxed": {"by the learned potential": 66, "by DFT": 6}, "in_ωB97X-D3(BJ)": {"parts": [{"part": "Zr", "count": 1, "Hirshfeld_charge_e": 0.37, "Hirshfeld_spin": 1.73}, {"part": "MeCp", "count": 1, "distances_Å": {"Zr–C": [2.445, 2.446, 2.505, 2.506, 2.558]}, "Hirshfeld_charge_e": -0.12, "Hirshfeld_spin": 0.24}, {"part": "OMe", "count": 1, "distances_Å": {"Zr–O": 1.944}, "Hirshfeld_charge_e": -0.25, "Hirshfeld_spin": 0.03}], "angles_degrees": {"MeCp–Zr–O": [174]}, "zero_point_energy_eV": 4.166, "atoms_Å": "Zr 0.000 0.000 0.000; C -2.356 -0.041 -0.853; C -1.969 1.318 -0.965; C -2.599 2.482 -0.251; C -0.894 1.383 -1.887; C -0.624 0.066 -2.364; C -1.534 -0.821 -1.719; H -3.166 -0.416 -0.226; H -1.870 3.288 -0.076; H -3.015 2.179 0.722; H -3.423 2.902 -0.851; H -0.384 2.296 -2.197; H 0.110 -0.203 -3.124; H -1.626 -1.893 -1.897; C 2.393 -0.887 2.153; O 1.386 -0.497 1.269; H 1.966 -1.193 3.125; H 2.965 -1.741 1.747; H 3.100 -0.058 2.335"}}, {"species": "Zr(MeCp)(OMe)⁺", "spin": "doublet", "⟨S²⟩_in_ωB97M-V": 0.75, "spins_relaxed": ["doublet", "quartet"], "starts_relaxed": {"by the learned potential": 44, "by DFT": 6}, "in_ωB97X-D3(BJ)": {"parts": [{"part": "Zr", "count": 1, "Hirshfeld_charge_e": 0.92, "Hirshfeld_spin": 0.88}, {"part": "MeCp", "count": 1, "distances_Å": {"Zr–C": [2.38, 2.384, 2.449, 2.458, 2.522]}, "Hirshfeld_charge_e": 0.2, "Hirshfeld_spin": 0.12}, {"part": "OMe", "count": 1, "distances_Å": {"Zr–O": 1.898}, "Hirshfeld_charge_e": -0.12, "Hirshfeld_spin": 0.0}], "angles_degrees": {"MeCp–Zr–O": [166]}, "zero_point_energy_eV": 4.187, "atoms_Å": "Zr 0.000 0.000 0.000; C -2.284 -0.159 -0.868; C -1.972 1.224 -0.987; C -2.690 2.359 -0.312; C -0.866 1.336 -1.873; C -0.508 0.027 -2.329; C -1.393 -0.904 -1.705; H -3.102 -0.574 -0.274; H -2.029 3.223 -0.149; H -3.126 2.054 0.651; H -3.520 2.698 -0.952; H -0.397 2.273 -2.184; H 0.259 -0.209 -3.069; H -1.425 -1.981 -1.882; C 2.396 -1.054 2.038; O 1.379 -0.637 1.138; H 2.141 -0.738 3.061; H 2.485 -2.151 2.008; H 3.357 -0.604 1.746"}}, {"species": "Zr(MeCp)(OMe)⁻", "spin": "doublet", "⟨S²⟩_in_ωB97M-V": 0.77, "spins_relaxed": ["doublet", "quartet"], "electronic_energies_of_other_low_spins_over_this_one_eV": {"quartet": {"ωB97M-V": 0.26, "PBE0-D3(BJ)": -0.03, "r²SCAN-D4": 0.0, "B2GP-PLYP-D3(BJ)": 0.06}}, "starts_relaxed": {"by the learned potential": 44, "by DFT": 6}, "in_ωB97X-D3(BJ)": {"parts": [{"part": "Zr", "count": 1, "Hirshfeld_charge_e": -0.07, "Hirshfeld_spin": 0.86}, {"part": "MeCp", "count": 1, "distances_Å": {"Zr–C": [2.503, 2.509, 2.56, 2.569, 2.614]}, "Hirshfeld_charge_e": -0.53, "Hirshfeld_spin": 0.15}, {"part": "OMe", "count": 1, "distances_Å": {"Zr–O": 1.951}, "Hirshfeld_charge_e": -0.4, "Hirshfeld_spin": -0.02}], "angles_degrees": {"MeCp–Zr–O": [178]}, "zero_point_energy_eV": 4.129, "atoms_Å": "Zr 0.000 0.000 0.000; C -2.394 -0.025 -0.907; C -2.015 1.336 -0.993; C -2.648 2.481 -0.250; C -0.946 1.429 -1.914; C -0.665 0.126 -2.416; C -1.567 -0.781 -1.789; H -3.188 -0.419 -0.271; H -1.919 3.287 -0.073; H -3.024 2.154 0.732; H -3.496 2.904 -0.819; H -0.426 2.349 -2.184; H 0.088 -0.126 -3.161; H -1.634 -1.853 -1.969; C 2.300 -0.753 2.288; O 1.341 -0.420 1.354; H 3.049 -1.456 1.868; H 2.847 0.144 2.643; H 1.847 -1.241 3.176"}}], "notes_on_the_results": {"doubts": ["The methods disagree on the spin of Zr(MeCp)(OMe)⁻: the quartet is lower in PBE0-D3(BJ), by up to 0.03 eV. The relaxed Zr(MeCp)(OMe)⁻ is taken as the doublet in every method.", "In the reference determinant of CCSD(T), Zr(MeCp)(OMe)⁻ is a mixture of spins (⟨S²⟩ is 0.92, against 0.75 for a pure doublet), which makes CCSD(T) and B2GP-PLYP-D3(BJ) less sure.", "In the reference determinant of B2GP-PLYP-D3(BJ), Zr(OMe) is a mixture of spins (⟨S²⟩ is 0.95, against 0.75 for a pure doublet), which makes B2GP-PLYP-D3(BJ) less sure.", "In the reference determinant of B2GP-PLYP-D3(BJ), Zr(OMe)⁻ is a mixture of spins (⟨S²⟩ is 2.29, against 2.00 for a pure triplet), which makes B2GP-PLYP-D3(BJ) less sure.", "The methods disagree on the spin of MeCp⁺: the singlet is lower in ωB97M-V, by up to 0.04 eV. The relaxed MeCp⁺ is taken as the triplet in every method.", "The methods disagree on the spin of Zr(MeCp): the doublet is lower in B2GP-PLYP-D3(BJ), by up to 0.07 eV. The relaxed Zr(MeCp) is taken as the quartet in every method.", "In B2GP-PLYP-D3(BJ), Zr(MeCp) slid away from the electronic state that it started in.", "In ωB97M-V, Zr(MeCp)⁻ is a mixture of spins (⟨S²⟩ is 2.19, against 2.00 for a pure triplet), and no energy is corrected for that."]}, "run_times": ["search over shapes, conformers and spins, with the learned potential OrbMol-v2, 3 runs (6 to 19 atoms): 19 to 148 s each on 4 vCPUs (AMD EPYC).", "ωB97X-D3(BJ) relaxations of a neutral species, with its vibrations, and its single points in four functionals and with spin–orbit coupling, and its ions at that structure, its Hartree–Fock orbitals and its dipole in small fields, in PySCF, 2 runs (14 to 19 atoms): 1,584 to 3,881 s each on 8 vCPUs (AMD EPYC).", "CCSD(T) in a quadruple-zeta basis, in PySCF, 4 runs (19 atoms): 9,680 to 17,435 s each on 32 vCPUs (AMD EPYC).", "CCSD(T) in a quadruple-zeta basis, in PySCF, with no result as it ran out of memory, 2 runs: 12,556 to 17,731 s each on 32 vCPUs (Intel Xeon).", "CCSD(T) in a quadruple-zeta basis, in PySCF, 2 runs (19 atoms): 13,086 to 14,656 s each on 60 vCPUs (AMD EPYC, Intel Xeon).", "search over the ions' shapes, conformers and spins, with the learned potential OrbMol-v2, 5 runs (5 to 19 atoms): 34 to 146 s each on 4 vCPUs (AMD EPYC, Intel Xeon).", "ωB97X-D3(BJ) relaxations of a cation, with its vibrations, and its single points in four functionals and with spin–orbit coupling, in PySCF, 2 runs (14 to 19 atoms): 1,064 to 1,992 s each on 8 vCPUs (AMD EPYC, Intel Xeon).", "ωB97X-D3(BJ) relaxations of an anion, with its vibrations, and its single points in four functionals and with spin–orbit coupling, in PySCF, 2 runs (14 to 19 atoms): 2,158 to 4,525 s each on 8 vCPUs (AMD EPYC, Intel Xeon).", "ωB97X-D3(BJ) relaxations of a neutral species, with its vibrations, and its single points in four functionals and with spin–orbit coupling, and its ions at that structure, its Hartree–Fock orbitals and its dipole in small fields, in PySCF, 3 runs (5 to 13 atoms): 64 to 907 s each on 4 vCPUs (AMD EPYC).", "CCSD(T) in a quadruple-zeta basis, in PySCF, 9 runs (6 to 13 atoms): 183 to 988 s each on 8 vCPUs (AMD EPYC).", "ωB97X-D3(BJ) relaxations of a cation, with its vibrations, and its single points in four functionals and with spin–orbit coupling, in PySCF, 3 runs (5 to 13 atoms): 71 to 481 s each on 4 vCPUs (AMD EPYC).", "ωB97X-D3(BJ) relaxations of an anion, with its vibrations, and its single points in four functionals and with spin–orbit coupling, in PySCF, 3 runs (5 to 13 atoms): 70 to 768 s each on 4 vCPUs (AMD EPYC).", "CCSD(T) in a quadruple-zeta basis, in PySCF, 6 runs (14 atoms): 3,040 to 7,032 s each on 16 vCPUs (AMD EPYC, Intel Xeon).", "CCSD(T) in a quadruple-zeta basis, in PySCF, 3 runs (5 atoms): 11 to 30 s each on 4 vCPUs (AMD EPYC)."]}